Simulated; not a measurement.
{"formula": "BaAu", "space_group": "Fm-3m", "property": "relaxed structure and formation energy", "method": {"name": "r²SCAN", "program": "our DFT code", "known_error": "On alloys and other crystals with few anions or none in our tests, it missed measured formation enthalpies by 0.05 eV per atom and volumes by 1.5% on average. Its competing phases and elements may have used any of our builds. Put on one zero, their energies agreed within 0.13 meV per atom in nine of ten, but about one magnetic run in fifty ended in another state."}, "notes": ["A learned potential took the relaxation's first steps, and DFT finished it. No distortion of lower symmetry was looked for, except any that an order of spins or orbitals brings, so the crystal may be unstable against one.", "The values with spin–orbit coupling rest on a further run, with no atom moved. All the others leave it out. In our tests on six compounds, our DFT code and VASP differed by 0.01 eV per atom on average in the coupling's effect on the formation energy.", "The hull is built from a list of measured and predicted phases of these elements, in the same method. Most of those were relaxed by a learned potential and then loosely by DFT, which in a few left the potential's cell as it was.", "In our tests the cohesive energies of 22 transition metals missed by 0.4 eV per atom on average, and a compound carries its elements' errors in proportion.", "The states at the Fermi level are averaged over about 0.1 eV.", "The formation energy is relative to bcc Ba and fcc Au."], "values": {"formation_energy_eV_per_atom": -0.758, "energy_above_hull_meV_per_atom": 31, "cohesive_energy_eV_per_atom": 3.49, "band_gap_eV": 0.0, "states_at_fermi_level_per_eV_per_atom": 0.64, "unenhanced_sommerfeld_coefficient_mJ_per_K2_per_mol_of_atoms": 1.5, "density_g_per_cm3": 7.54, "volume_Å3_per_atom": 36.81, "magnetic_order": "none", "formation_energy_with_spin_orbit_eV_per_atom": -0.736, "band_gap_with_spin_orbit_eV": 0.0, "states_at_fermi_level_with_spin_orbit_per_eV_per_atom": 0.65, "dimensions_of_bonding": 3, "is_polar": false, "nearest_neighbours_Å": {"Ba–Au": 3.33}, "neighbours": {"Ba": "6 Au at 3.33 Å [octahedron]", "Au": "6 Ba at 3.33 Å [octahedron]"}, "lowest_mixture_of_other_formulas": [{"formula": "Ba5Au6", "space_group": "Cmmm", "share_of_atoms": 0.55, "formation_energy_eV_per_atom": -0.793, "structure_is_from": "Alexandria"}, {"formula": "Ba5Au4", "space_group": "P2_1/c", "share_of_atoms": 0.45, "formation_energy_eV_per_atom": -0.713, "structure_is_by_analogy": true}], "energy_above_that_mixture_meV_per_atom": -1}, "measured": ["Measured on BaAu (Pnma): volume 32.83 Å³/atom (diffraction)."], "structure": {"cell": {"a": 6.653}, "sites": [["Ba", "4a", 0, 0, 0], ["Au", "4b", 0.5, 0.5, 0.5]], "relaxed_in": "r²SCAN", "before_relaxation": {"source": "a calculated one from the Open Quantum Materials Database", "space_group": "Fm-3m", "cell": {"a": 6.685}, "sites": [["Ba", "4a", 0, 0, 0], ["Au", "4b", 0.5, 0.5, 0.5]]}}, "notes_on_the_results": {"notes": ["The crystal lies 31 meV per atom above another structure of this formula, a measured one (COD 1510584) in space group Pnma. That structure has a formation energy of −0.789 eV per atom and 33.6 Å³ per atom, and is listed with 8 atoms in its primitive cell. On its own mesh of k-points, that structure's gap is zero in r²SCAN.", "No lower state came from starting with parallel or opposed spins."]}, "run_times": {"relaxation_and_ground_state": ["The learned potential PET-MAD, first guess at the structure, which DFT may not use (2 atoms): 15 s on 4 vCPUs (Intel Xeon).", "Our DFT code, r²SCAN single point, 8 runs: from 5 s (2 atoms, 9×9×9 k-mesh, light settings) to 19 s (4 atoms, 512 k-points, spin-polarised, light settings) on 4 vCPUs (Intel Xeon), summing to 75 s.", "Our DFT code, r²SCAN relaxation, 2 runs (2 atoms, 4 steps): 11 s (11×11×11 k-mesh) and 16 s (14×14×14 k-mesh) on 4 vCPUs (Intel Xeon).", "Our DFT code, r²SCAN single point with band energies (2 atoms, 9×9×9 k-mesh, bands at 108 k-points): 7 s on 4 vCPUs (Intel Xeon).", "Our DFT code, r²SCAN single point with density of states (2 atoms, 12×12×12 k-mesh): 11 s on 4 vCPUs (Intel Xeon).", "Our DFT code, r²SCAN+SOC single point with density of states (2 atoms, 12×12×12 k-mesh): 20 s on 4 vCPUs (Intel Xeon).", "Together these used 10 vCPU-minutes."]}}